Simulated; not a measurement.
{"formula": "TiNb2Te4", "space_group": "C2/m", "property": "orbital make-up of the electronic states", "method": {"name": "r²SCAN, with Löwdin's projections of the states", "program": "our DFT code", "known_error": "In our tests on 61 crystals, our DFT code and VASP agreed within 0.05 eV on a centre and 1 point on a share nine times in ten, but another choice of orbitals often changes a share by 10 to 60% of itself, and typically moves a centre by 0.1 eV, or by 0.3 for an early metal's d and 0.7 for a metal's p."}, "notes": ["Our DFT code projects the states on free atoms' orbitals, made orthogonal by Löwdin's method, and our own script averages over energy, so counts and shares are approximate.", "A shell's centre is the mean energy of the middle 80% of its filled states, over all its element's atoms, and its marks are the means around their 10% and 90% points. Its count includes its share of the bonds, so a formally empty shell has one too.", "Energies are from the Fermi level, and states are counted down to −17 eV. A shell may have gaps between its marks, so its centre is a mean and needn't be a level. Weight in a distant band can pull a mark far out, and the centre too.", "Densities of states are of both spins, and are converged to about 5%, except beside narrow peaks and in dips. Those at the Fermi level are averaged over about 0.1 eV, so beside a steep edge they take in its tail.", "The rest of the states lies in shells that aren't named, such as most elements' outer s, or in no orbital, as between the atoms. Most metals' empty p shells aren't projected on, so their neighbours' counts and shares take in part of that weight.", "These states are calculated without spin–orbit coupling, which would split Te 5p.", "The remaining notes are on the crystal's structure and ground state.", "r²SCAN can give a metal moments that are too large, or that the real one lacks, and can choose the wrong order."], "caution": "The crystal's structure or ground state is in some doubt; see the notes after the results.", "structure": {"cell": {"a": 15.021, "b": 3.722, "c": 6.815, "beta": 114.99}, "sites": [["Ti", "2a", 0, 0, 0], ["Nb", "4i", 0.2557, 0, 0.3291], ["Te", "4i", 0.1016, 0, 0.4476], ["Te", "4i", 0.3593, 0, 0.0224]], "relaxed_in": "r²SCAN", "starting_structure": "a calculated one from the Alexandria database"}, "values": {"filled_shells": {"Ti 3d": {"electrons_per_atom": 2.9, "centre_eV": -1.67, "lower_mark_eV": -5.1, "upper_mark_eV": -0.2}, "Nb 4d": {"electrons_per_atom": 4.4, "centre_eV": -2.28, "lower_mark_eV": -6.4, "upper_mark_eV": -0.5}, "Te 5s": {"electrons_per_atom": 1.7, "centre_eV": -11.78, "lower_mark_eV": -12.6, "upper_mark_eV": -9.2}, "Te 5p": {"electrons_per_atom": 4.3, "centre_eV": -3.49, "lower_mark_eV": -5.3, "upper_mark_eV": -1.7}}, "states_at_the_fermi_level_per_eV_per_atom": 0.46, "mean_states_per_eV_per_atom_in_ranges_from_the_fermi_level": {"−1.5 to 0 eV": 0.63, "−0.3 to 0 eV": 0.56, "0 to 0.3 eV": 0.42, "0 to 1.5 eV": 0.6}, "shares_at_the_fermi_level_percent": {"Nb 4d": 41, "Ti 3d": 40, "Te 5p": 16, "Te 5s": 1, "the rest": 3}, "states_at_the_fermi_level_per_eV_per_atom_of_its_element": {"Ti 3d": 1.29, "Nb 4d": 0.66, "Te 5s": 0.006, "Te 5p": 0.13}}, "ground_state": {"method": "r²SCAN", "program": "our DFT code", "energy_above_hull_meV_per_atom": 5, "magnetic_order": "ferromagnetic", "kind_of_order_is_decided_in_this_method": false}, "notes_on_the_results": {"notes": ["Within 1.5 eV of the Fermi level the density of states, per eV and atom and averaged over about 0.1 eV, is highest (1.02) at +1.20 eV. Within 1.5 eV of the Fermi level it is lowest (0.20) at +0.40 eV.", "The remaining notes are on the crystal's structure and ground state.", "The magnetic order is undecided, since the lowest states are too close to rank with confidence."]}, "run_times": {"this_property": ["Our DFT code, r²SCAN single point with density of states (7 atoms, 600 k-points, 3,564-point k-mesh for the density of states, spin-polarised): 1.9 min on 16 vCPUs (AMD EPYC)."]}}